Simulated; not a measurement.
{"formula": "Cu2CdSiSe2S2", "space_group": "C2", "property": "point defect", "of": {"defect": "interstitial H"}, "method": {"name": "r²SCAN supercell at one k-point, searched from several starting structures in PBEsol, corrected for its size, and set against HSE06's band edges", "program": "VASP 6.6.1, with our DFT code for the band edges and the permittivity, and pydefect 0.10.1 for the correction", "known_error": "Hydrogen's levels were 0.07 eV from measured ones on average in eight semiconductors; formation energies were 0.5 eV off for Schottky and Frenkel pairs, nearly all in halides, and a like calculation of neutral oxygen vacancies was 0.8 eV off."}, "notes": ["Charges from +1 to −1 were calculated, in a supercell of 48 atoms whose images lie 10.3 Å apart. There, at one mean-value k-point, away from Γ, VASP relaxed twelve defect structures with PBEsol, and then, with r²SCAN, the best at each charge that the defect held. A relaxation stops, often at its first step in the second functional, once it is predicted to gain under 4 meV more in the first or 8 meV in the second, and that gain is counted. One that runs out of steps may have up to 50 meV left. The size correction (after Kumagai and Oba) uses a static permittivity of 9.6 to 10.7 by axis.", "H₂ is taken as no richer than at 1000 K and 1 bar, and all else is at 0 K. Steam and hydrogen's other gaseous compounds are counted only as solids at 0 K, so in a crystal that hydrogen reduces easily the true formation energy is higher.", "Only its likeliest places were calculated, so a lower one may have been missed. Only the nearest neighbours are listed, so longer bonds may be left out.", "The remaining notes are on the crystal's structure and ground state.", "r²SCAN puts Cu's and Ag's filled d levels too high, so such a compound's gap is typically 0.6 to 1.1 eV too narrow, and can close."], "values": {"host_band_gap_eV": 1.86, "stable_charges": [1, -1], "transition_levels": [{"charges": "+1/-1", "above_valence_band_eV": 1.03, "below_conduction_band_eV": 0.83}], "formation_energy_with_fermi_level_at_valence_band_top_eV": {"+1": 0.9, "-1": 2.97}, "formation_energy_with_fermi_level_in_mid_gap_eV": 1.83, "growth_for_these_energies": {"favours_the_defect": "most", "chemical_potentials_from_elements_at_0_K_eV": {"H": -0.71}, "in_equilibrium_with": ["H₂ gas at 1000 K and 1 bar"]}}, "structure": {"cell": {"a": 11.878, "b": 5.59, "c": 5.598, "beta": 117.18}, "sites": [["Cu", "4c", 0.2504, 0, 0.2791], ["Cd", "2a", 0, 0.4972, 0], ["Si", "2b", 0, 0.018, 0.5], ["Se", "4c", 0.1342, 0.7866, 0.8546], ["S", "4c", 0.1269, 0.2277, 0.4059]], "relaxed_in": "r²SCAN", "starting_structure": "a calculated one from the Open Quantum Materials Database"}, "ground_state": {"method": "r²SCAN", "program": "our DFT code", "energy_above_hull_meV_per_atom": 12, "magnetic_order": "none"}, "notes_on_the_results": {"notes": ["Aligned by the mean electrostatic potential, HSE06's valence-band top lies 0.65 eV below r²SCAN's, and its conduction-band bottom 0.13 eV above r²SCAN's, whose gap is 1.08 eV with the supercell's settings. Unless it is said below, a deep level stays put while those edges move, so its depth changes by that edge's shift.", "The level (+1/−1) takes more than one electron at once (negative U), and there the charge 0 lies 0.81 eV higher by a hydrogen-like estimate.", "At a charge of +1, it has 1 S at 1.39 Å, and one Cu atom has moved 0.7 Å away from it. At a charge of −1, it has 1 Si at 1.48 Å."]}, "run_times": {"this_property": ["Our DFT code, r²SCAN single point (8 atoms, 60 k-points): 9 s on 4 vCPUs (Intel Xeon 6975P-C).", "Our DFT code, HSE06 single point with band energies (8 atoms, 5×5×5 k-mesh, bands at 2 k-points): 2.1 min on 16 vCPUs (AMD EPYC).", "Our DFT code, r²SCAN single point with band energies (8 atoms, 128 k-points, bands at 4 k-points): 16 s on 4 vCPUs (AMD EPYC).", "Our DFT code, r²SCAN DFPT Γ-point phonons, permittivity and Born charges with their ground state (8 atoms, 128 k-points, 363-point k-mesh for the density and further k-points of its own for the field's response): 6.0 min on 4 vCPUs (Intel Xeon 6975P-C).", "pydefect, finite-size charge corrections, 13 runs: 2 to 4 s each on 4 vCPUs (AMD EPYC), summing to 34 s.", "Its runs, timed or not, include those on the perfect crystal, and any on an element, but not those behind its hull of competing phases."]}}